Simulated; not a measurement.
{"material": "amorphous Ge₂₉In₁₄Se₄₀Te₁₇", "nominal_atomic_percent": {"Ge": 29.0, "In": 14.0, "Se": 40.0, "Te": 17.0}, "how_its_cells_were_made": "A learned potential (a NEP) cooled 6 melts of about 100 atoms (starting temperature 1200 K) at 0.7 K/ps, under 0.3 GPa, and another, PET-MAD, annealed them. VASP, in r²SCAN+rVV10 without spin, then relaxed each glass's atoms and volume at 0 K. The melts were cooled under a load, which was chosen to bring six trial glasses near their measured densities. So fast a quench leaves more disorder than a real glass has, and the composition may really crystallise or unmix.", "cell": "Number 6 of 6. One cell's values scatter about the glass's.", "atoms_in_the_cell": {"Ge": 29, "In": 14, "Se": 40, "Te": 17}, "structure": {"method": "A learned potential's quench, last relaxed in r²SCAN+rVV10 by our DFT code.", "cubic_cell_side_angstrom": 14.302, "positions_angstrom": {"Ge": [[3.21, 12.51, 1.99], [9.21, 3.09, 7.88], [5.24, 12.71, 0.54], [0.76, 11.13, 9.05], [9.98, 4.37, 0.4], [12.17, 2.28, 2.75], [1.23, 0.94, 1.96], [10.89, 0.83, 1.24], [12.3, 5.01, 10.13], [5.27, 11.52, 11.36], [4.36, 2.08, 1.61], [9.93, 6.49, 5.43], [7.42, 11.11, 12.37], [2.86, 4.75, 10.07], [1.11, 3.68, 8.0], [9.84, 2.46, 11.73], [13.07, 7.98, 7.85], [11.18, 11.48, 9.72], [5.52, 2.39, 8.51], [12.23, 2.58, 12.76], [8.42, 8.87, 12.13], [5.76, 4.75, 7.37], [6.07, 7.12, 6.32], [13.8, 6.06, 4.61], [2.28, 6.76, 7.03], [10.1, 2.06, 5.78], [7.04, 5.01, 11.27], [11.59, 8.81, 12.38], [12.93, 12.38, 2.22]], "In": [[6.66, 0.99, 12.44], [4.91, 10.81, 7.55], [10.47, 12.81, 5.33], [2.91, 14.14, 8.46], [1.11, 9.39, 1.85], [4.31, 8.19, 13.29], [11.19, 12.74, 12.86], [11.61, 9.55, 4.08], [13.9, 0.55, 9.7], [0.92, 7.99, 12.29], [7.14, 13.72, 6.62], [8.18, 9.99, 6.02], [3.63, 6.29, 3.31], [6.52, 5.38, 1.27]], "Se": [[5.36, 12.76, 9.34], [4.74, 0.84, 6.75], [2.09, 9.82, 13.76], [6.74, 10.86, 0.35], [8.81, 12.88, 11.72], [11.71, 0.57, 6.48], [11.7, 6.99, 3.51], [5.0, 5.84, 9.51], [9.03, 2.12, 0.53], [4.26, 9.49, 10.94], [8.21, 5.2, 8.01], [6.66, 8.92, 8.03], [13.96, 1.15, 3.76], [12.88, 11.79, 4.68], [1.37, 12.96, 10.53], [2.81, 10.67, 3.37], [12.74, 0.51, 13.91], [7.7, 7.63, 4.55], [9.92, 9.11, 14.01], [9.18, 12.03, 7.53], [12.97, 11.19, 7.98], [0.32, 8.12, 5.83], [11.02, 2.93, 9.48], [4.2, 13.15, 12.73], [9.71, 4.88, 12.38], [11.56, 13.95, 10.29], [12.98, 7.08, 13.1], [8.98, 5.89, 1.81], [0.74, 1.08, 7.42], [3.19, 0.29, 3.31], [9.32, 10.84, 3.79], [12.88, 9.99, 1.55], [6.9, 7.14, 12.65], [12.81, 10.84, 11.95], [6.42, 0.36, 1.09], [6.01, 11.68, 5.34], [2.34, 4.47, 6.03], [10.99, 3.69, 4.24], [10.65, 8.59, 6.58], [3.9, 7.95, 5.4]], "Te": [[1.72, 3.09, 0.73], [8.39, 0.68, 4.37], [2.26, 11.55, 6.94], [10.14, 12.67, 1.28], [14.28, 3.08, 11.16], [5.29, 7.91, 1.66], [3.7, 2.05, 10.48], [1.21, 13.09, 0.44], [13.04, 5.11, 7.56], [1.05, 6.59, 2.29], [2.73, 5.87, 12.69], [12.68, 4.08, 0.75], [10.13, 8.24, 10.26], [5.68, 3.87, 13.41], [7.89, 1.1, 8.97], [1.21, 8.6, 9.56], [5.31, 4.03, 3.52]]}}, "density": {"method": "The volume that VASP's r²SCAN+rVV10 gave after the learned potential's quench.", "known_error": "It was about 4% under the measured density in 32 chalcogenide glasses and films.", "g_per_cm3": 5.13}, "thermal_conductivity": {"method": "Calculated by the harmonic theory of Allen and Feldman, in r²SCAN+rVV10 without spin, by our plane-wave PAW DFT code. That relaxed the cell's atoms again at its volume, to 0.003 eV/Å, and found its force constants by perturbation theory, at 300 eV and Γ. They were interpolated to 4×4×4 wavevectors, with the long-ranged forces of the Born charges. A mode's diffusivity sums its couplings to the others by the heat flux, and we gave that sum's delta function a Gaussian's standard deviation of 0.37 meV, which is four spacings of the lower half of the modes. The modes have Bose–Einstein statistics, and the structure is frozen at every temperature. Anharmonicity, the long free paths of sound waves, any electrons' heat and a film's interfaces are left out.", "known_error": "It usually reads low, and it failed its check on changes. For about 35 chalcogenide glasses and films at room temperature, it gave a median of about 0.75 of the measured value, and 0.6 to 1.15 for eight in ten. Most bulk selenides read about 0.7, as did Ge₂Sb₂Te₅, the best-measured film, while one laboratory's films and two Te-rich glasses mostly read high. It followed the changes among bulk Ge–Ga–Se glasses, but among like tellurides it did worse than assuming none. Other temperatures are unchecked, and many such glasses soften or crystallise below 600 K.", "at_300_k_w_per_m_k": 0.179, "along_x_y_and_z_at_300_k_w_per_m_k": [0.214, 0.18, 0.142], "by_temperature_w_per_m_k": {"100 K": 0.161, "150 K": 0.171, "200 K": 0.175, "250 K": 0.177, "300 K": 0.179, "400 K": 0.18, "500 K": 0.18, "600 K": 0.181}}, "dielectric_response": {"method": "Perturbation theory in r²SCAN+rVV10 by our DFT code, on one shifted k-point, with the ions' part from the harmonic modes at Γ. One soft mode can dominate that part in a cell.", "known_error": "These weren't checked against measurements, and defect levels in a quenched cell's gap can inflate them. In 99 chalcogenide cells the electronic constant was a median 6% above that of a method in VASP, and the static one 9%. In this cell, the program warned that the k-points may be too few for this response.", "electronic_dielectric_constant": 11.2, "static_dielectric_constant": 23.3, "mean_born_charges_e": {"Ge": 2.21, "In": 3.08, "Se": -2.07, "Te": -1.44}}, "run_times": ["r²SCAN+rVV10 relaxation, perturbation theory with a field and Allen–Feldman sums in our DFT code (100 atoms): 1,054 s on 16 vCPUs (AMD EPYC)."]}